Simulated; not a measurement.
{"formula": "Sr3Co4Si4", "space_group": "I-43m", "property": "electric field gradients and quadrupole couplings", "method": {"name": "r²SCAN", "program": "dft", "known_error": "In our tests on 74 crystals, none a known magnet or with a U, 83 quadrupole couplings lay typically 10% from the measured ones, but small ones can be far off, and in four salts with nearly degenerate d orbitals Fe's Mössbauer splittings were mostly 1.6 to 3 times too large."}, "notes": ["The gradients are for atoms at rest. Vzz is the tensor's principal value of largest size. A coupling is the size of eQVzz/h, for the isotope's tabulated quadrupole moment Q (Stone, IAEA, INDC(NDS)-0833, 2021).", "The gradients are those of the magnetic state, whose order, uneven filling of the orbitals or slight distortion can give a site a gradient or an asymmetry that the structure's symmetry forbids. Where it makes a site's atoms differ, the largest is given. An NQR line leaves out the hyperfine field of that order, which would split it.", "The remaining notes are on the crystal's structure and ground state.", "r²SCAN puts the magnetic metals Cr, Fe and Co too low in energy beside many of their compounds, so one that has been made can seem unstable, most of all where that element is among its competing phases."], "caution": "Some of these results are doubtful; see the notes after them.", "structure": {"cell": {"a": 7.331}, "sites": [["Sr", "6b", 0, 0.5, 0.5], ["Co", "8c", 0.1306, 0.1306, 0.1306], ["Si", "8c", 0.3156, 0.3156, 0.3156]], "relaxed_in": "r²SCAN", "starting_structure": "a calculated one from the Alexandria database"}, "values": {"sites": {"Sr": {"Vzz_1e21_V_per_m2": -15.2, "asymmetry": 0.0, "isotope": "87Sr", "quadrupole_coupling_size_MHz": 112, "highest_NQR_line_MHz": 18.7}, "Co": {"Vzz_1e21_V_per_m2": 0.9, "asymmetry": 0.0, "Vzz_axis": "along ⟨111⟩ (towards a neighbouring Si)", "isotope": "59Co", "quadrupole_coupling_size_MHz": 9.15, "highest_NQR_line_MHz": 1.96}, "Si": {"Vzz_1e21_V_per_m2": -3.43, "asymmetry": 0.0}}}, "ground_state": {"method": "r²SCAN", "program": "dft", "energy_above_hull_meV_per_atom": 84, "magnetic_order": "antiferromagnetic"}, "notes_on_the_results": {"notes": ["Among the atoms of Co, Vzz lies along 4 different directions.", "By Löwdin's projections, Co's d orbitals hold 7.92 electrons, and dxy + dx²−y² − (dxz + dyz)/2 − dz² is +0.10, with z along the axis of Vzz. These counts move charge from anions to cations, so they compare only between sites with like neighbours, and to about 0.03 electron. A positive imbalance makes Vzz more positive, but uneven p orbitals, which aren't counted, often outweigh it.", "At Sr and Si, a coarser mesh of k-points may change the gradient by up to a quarter, or by 0.04 × 10²¹ V/m² where it is small.", "The remaining notes are on the crystal's structure and ground state.", "DFT often gives a metal weak moments that the real one lacks, so this one's may not be real."]}, "run_times": {"this_property": ["r²SCAN single point with electric field gradients, 2 runs (22 atoms, spin-polarised): 40 s (256 k-points) and 44 s (500 k-points) on 16 vCPUs (AMD EPYC).", "r²SCAN single point (22 atoms, 256 k-points, spin-polarised): 39 s on 16 vCPUs (Intel Xeon).", "Together these used 33 vCPU-minutes."]}}